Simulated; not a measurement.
{"formula": "La2WO6", "space_group": "P2_1/c", "property": "electric field gradients and quadrupole couplings", "method": {"name": "r²SCAN", "program": "dft", "known_error": "In our tests on 74 crystals, 83 quadrupole couplings of various elements lay typically 10% from the measured ones, and within 25% four times in five, though small ones can be far off."}, "notes": ["The gradients are for atoms at rest. Vzz is the tensor's principal value of largest size. A coupling is the size of eQVzz/h, for the isotope's tabulated quadrupole moment Q (Stone, IAEA, INDC(NDS)-0833, 2021). A site's number counts its element's sites in the structure's order.", "Spin–orbit coupling is left out, which can move the gradients at and beside W. In our tests it moved some heavy elements' by next to nothing, and Bi's in Bi₂Se₃ by over half.", "We haven't compared a gradient at W with measurement, so the known error doesn't cover it.", "The remaining notes are on the crystal's structure and ground state.", "In a wide-gap oxide of Ti, V, Nb, Ta, Mo or W, the gap in r²SCAN is typically 0 to 15% below the measured edge of absorption, by our tests."], "structure": {"cell": {"a": 5.6, "b": 6.224, "c": 9.266, "beta": 121.77}, "sites": [["La", "4e", 0.2873, 0.0818, 0.7529], ["W", "2a", 0, 0, 0], ["O", "4e", 0.084, 0.0656, 0.2234], ["O", "4e", 0.216, 0.7386, 0.0808], ["O", "4e", 0.3331, 0.1518, 0.0477]], "relaxed_in": "r²SCAN", "starting_structure": "a calculated one from the Alexandria database"}, "values": {"sites": {"La": {"Vzz_1e21_V_per_m2": -13.2, "asymmetry": 0.61, "Vzz_axis": "at 76° to its shortest bond (to O)", "isotope": "139La", "quadrupole_coupling_size_MHz": 65.8, "highest_NQR_line_MHz": 13.6}, "W": {"Vzz_1e21_V_per_m2": -6.85, "asymmetry": 0.15}, "O1": {"Vzz_1e21_V_per_m2": 1.48, "asymmetry": 0.35, "isotope": "17O", "quadrupole_coupling_size_MHz": 0.919, "highest_NQR_line_MHz": 0.269}, "O2": {"Vzz_1e21_V_per_m2": -2.16, "asymmetry": 0.57, "isotope": "17O", "quadrupole_coupling_size_MHz": 1.34, "highest_NQR_line_MHz": 0.38}, "O3": {"Vzz_1e21_V_per_m2": 1.67, "asymmetry": 0.22, "isotope": "17O", "quadrupole_coupling_size_MHz": 1.03, "highest_NQR_line_MHz": 0.307}}}, "ground_state": {"method": "r²SCAN", "program": "dft", "energy_above_hull_meV_per_atom": 61, "magnetic_order": "none"}, "notes_on_the_results": {"notes": ["The remaining notes are on the crystal's structure and ground state.", "The crystal lies 61 meV per atom above another structure of this formula, one from the Materials Project in space group P2_12_12_1."]}, "run_times": {"this_property": ["r²SCAN single point with electric field gradients (18 atoms, 140 k-points): 7 s on 16 vCPUs (AMD EPYC)."]}}